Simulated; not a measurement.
{"formula": "Ce8CN3Cl4", "space_group": "R-3m", "property": "electric field gradients and quadrupole couplings", "method": {"name": "r²SCAN", "program": "dft", "known_error": "In our tests on 74 crystals, none a known magnet or with a U, 83 quadrupole couplings lay typically 10% from the measured ones, but small ones can be far off, and in four salts with nearly degenerate d orbitals Fe's Mössbauer splittings were mostly 1.6 to 3 times too large."}, "notes": ["The gradients are for atoms at rest. Vzz is the tensor's principal value of largest size. A coupling is the size of eQVzz/h, for the isotope's tabulated quadrupole moment Q (Stone, IAEA, INDC(NDS)-0833, 2021). A site's number counts its element's sites in the structure's order.", "Spin–orbit coupling is left out, which can move the gradients at and beside Ce. In our tests it moved some heavy elements' by next to nothing, and Bi's in Bi₂Se₃ by over half.", "The remaining notes are on the crystal's structure and ground state.", "r²SCAN leaves the 4f electron of trivalent Ce at the Fermi level, which can make an insulator a metal. A partly filled 4f shell has several states in r²SCAN, and a calculation can end in one that is up to 0.1 eV per atom above the lowest.", "r²SCAN can give a metal moments that are too large, or that the real one lacks, and can choose the wrong order."], "caution": "Some of these results are doubtful; see the notes after them.", "values": {"sites": {"Ce1": {"Vzz_1e21_V_per_m2": null}, "Ce2": {"Vzz_1e21_V_per_m2": null}, "C": {"Vzz_1e21_V_per_m2": null}, "N": {"Vzz_1e21_V_per_m2": null}, "Cl1": {"Vzz_1e21_V_per_m2": 2.16, "asymmetry": 0.04, "Vzz_axis": "along c", "isotope": "35Cl", "quadrupole_coupling_size_MHz": 4.26, "highest_NQR_line_MHz": 2.13}, "Cl2": {"Vzz_1e21_V_per_m2": 2.83, "asymmetry": 0.05, "Vzz_axis": "along c", "isotope": "35Cl", "quadrupole_coupling_size_MHz": 5.6, "highest_NQR_line_MHz": 2.8}}}, "structure": {"cell": {"a": 7.362, "c": 21.379}, "sites": [["Ce", "6c", 0, 0, 0.2707], ["Ce", "18h", 0.1647, 0.8353, 0.6027], ["C", "3a", 0, 0, 0], ["N", "9e", 0.5, 0, 0], ["Cl", "3b", 0, 0, 0.5], ["Cl", "9d", 0.5, 0, 0.5]], "relaxed_in": "r²SCAN", "starting_structure": "a calculated one from the Alexandria database"}, "ground_state": {"method": "r²SCAN", "program": "dft", "energy_above_hull_meV_per_atom": 0, "magnetic_order": "antiferromagnetic", "kind_of_order_is_decided_in_this_method": false}, "notes_on_the_results": {"notes": ["In 10²¹ V/m², Vzz comes out as −2.75 (asymmetry 0.32) at Ce1 and −3.8 (asymmetry 0.30) at Ce2. That isn't given as a value, since the f shell may be partly filled, and this calculation can't be relied on for which of its orbitals are filled.", "In 10²¹ V/m², Vzz comes out as +0.37 (asymmetry 0.41) at C and +0.43 (asymmetry 0.58) at N. That isn't given as a value, since it changes much with the k-points.", "At Cl1, a coarser mesh of k-points changes the gradient by 15%.", "At Cl2, a coarser mesh of k-points changes the gradient by 14%.", "By Löwdin's projections, Cl1's p orbital along the axis of Vzz holds 1.75 electrons, and the two across it 1.81 each on average; Cl2's p orbital along the axis of Vzz holds 1.75 electrons, and the two across it 1.82 each on average. These counts move charge from anions to cations, so they compare only between sites with like neighbours, and to about 0.03 electron. In our tests an imbalance of under 0.2 electron followed the gradient poorly.", "The gradients are those of the magnetic state, whose order, uneven filling of the orbitals or slight distortion can give a site a gradient or an asymmetry that the structure's symmetry forbids. Where it makes a site's atoms differ, the largest is given. Vzz runs from +2.74 to +2.83 at Cl2, from −3.80 to −2.84 at Ce2 and from +0.33 to +0.43 at N. An NQR line leaves out the hyperfine field of that order, which would split it.", "The remaining notes are on the crystal's structure and ground state.", "The magnetic order is undecided, since the lowest states are too close to rank with confidence.", "In its magnetic order, a distortion shifts atoms by up to 0.02 Å, which is averaged out in the structure that is given."]}, "run_times": {"this_property": ["r²SCAN single point with electric field gradients, with its SCF unconverged, 2 runs (16 atoms, spin-polarised): 32 min (288 k-points) and 56 min (560 k-points) on 16 vCPUs (Intel Xeon).", "r²SCAN single point with electric field gradients (16 atoms, 560 k-points, spin-polarised): 46 min on 16 vCPUs (Intel Xeon).", "r²SCAN single point with electric field gradients (16 atoms, 288 k-points, spin-polarised): 15 min on 32 vCPUs (AMD EPYC).", "r²SCAN single point, with its SCF unconverged (16 atoms, 648 k-points, spin-polarised): 2.5 h on 16 vCPUs (Intel Xeon).", "r²SCAN single point (16 atoms, 648 k-points, spin-polarised): 1.9 h on 32 vCPUs (Intel Xeon).", "Together these used 144 vCPU-hours."]}}